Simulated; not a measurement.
{"formula": "Zr11Co4Zn9", "space_group": "Cmmm", "property": "relaxed structure and formation energy", "method": {"name": "r²SCAN", "program": "dft", "known_error": "On magnetic metals in our tests, it missed measured formation enthalpies by 0.08 eV per atom and volumes by 2% on average. Its competing phases and elements may have used any of our builds. Put on one zero, their energies agreed within 0.13 meV per atom in nine of ten, but about one magnetic run in fifty ended in another state."}, "notes": ["A learned potential took the relaxation's first steps, and DFT finished it. No distortion of lower symmetry was looked for, except any that an order of spins or orbitals brings, so the crystal may be unstable against one.", "The hull is built from a list of measured and predicted phases of these elements, in the same method. Most of those were relaxed by a learned potential and then loosely by DFT, which in a few left the potential's cell as it was.", "In our tests the cohesive energies of 22 transition metals missed by 0.4 eV per atom on average, and a compound carries its elements' errors in proportion.", "The states at the Fermi level are averaged over about 0.1 eV.", "A label such as Zr1 counts that element's sites, in the structure's order.", "The formation energy is relative to ω-Zr (lower in r²SCAN than its usual form), ferromagnetic fcc Co (lower in r²SCAN than its usual form) and hcp Zn.", "Our list of phases has no other structure of this formula, so none was compared.", "r²SCAN puts the magnetic metals Cr, Fe and Co too low in energy beside many of their compounds, so one that has been made can seem unstable, most of all where that element is among its competing phases. In our tests, the formation energies of CoSb, Co₂P, Zr₂Co, HfCo₂, FeGe, FeSi and Cr₃Si lay about 0.1 to 0.2 eV per atom above measured ones, but those of Pt's alloys with Cr or Fe (CrPt₃, FePt, FePt₃ and Fe₃Pt) lay about as far below.", "r²SCAN can give a metal moments that are too large, or that the real one lacks, and can choose the wrong order."], "values": {"formation_energy_eV_per_atom": -0.326, "energy_above_hull_meV_per_atom": 8, "cohesive_energy_eV_per_atom": 4.27, "band_gap_eV": 0.0, "states_at_fermi_level_per_eV_per_atom": 0.55, "unenhanced_sommerfeld_coefficient_mJ_per_K2_per_mol_of_atoms": 1.3, "density_g_per_cm3": 7.28, "volume_Å3_per_atom": 17.36, "magnetic_order": "ferromagnetic", "kind_of_order_is_decided_in_this_method": true, "net_moment_μB_per_formula_unit": 2.5, "dimensions_of_bonding": 3, "is_polar": false, "nearest_neighbours_Å": {"Zr–Co": 2.51, "Zn–Zn": 2.69, "Co–Zn": 2.7, "Zr–Zn": 2.84}, "neighbours": {"Zr1": "8 Zn at 2.85 Å and 4 Zr (2 at 3.20 and 2 at 3.24 Å) [cuboctahedron]", "Zr2": "4 Co at 2.63 Å, 6 Zn (4 at 2.97 and 2 at 3.01 Å) and 4 Zr (2 at 3.24 and 2 at 3.45 Å)", "Zr3": "8 Zn (4 at 2.92 and 4 at 3.11 Å) and 5 Zr (2 at 3.15, 1 at 3.20 and 2 at 3.24 Å)", "Zr4": "4 Co at 2.63 Å, 6 Zn (4 at 2.97 and 2 at 3.02 Å) and 2 Zr at 3.24 Å", "Zr5": "2 Co at 2.51 Å (80° apart), 6 Zn (2 at 2.84, 2 at 2.91 and 2 at 3.06 Å) and 6 Zr at 3.15 to 3.47 Å", "Co": "6 Zr (2 at 2.51 and 4 at 2.63 Å) and 3 Zn (1 at 2.70, 1 at 2.71 and 1 at 2.83 Å)", "Zn1": "4 Co at 2.83 Å, 8 Zr (4 at 3.01 and 4 at 3.02 Å) and 2 Zn at 3.24 Å", "Zn2 and Zn3": "3 Zn (1 at 2.69 to 2.72 and 2 at 3.24 Å), 1 Co at 2.70 to 2.71 Å and 8 Zr at 2.84 to 3.11 Å [distorted anticuboctahedron]"}, "shortest_distances_of_other_pairs_Å": {"Co–Co": 3.24}, "lowest_mixture_of_other_formulas": [{"formula": "ZrZn", "space_group": "Pm-3m", "share_of_atoms": 0.417, "formation_energy_eV_per_atom": -0.322, "structure_is_from": "the Materials Project"}, {"formula": "ZrCo", "space_group": "Pm-3m", "share_of_atoms": 0.333, "formation_energy_eV_per_atom": -0.318, "structure_is_from": "the Materials Project"}, {"formula": "ZrZn2", "space_group": "Fd-3m", "share_of_atoms": 0.25, "formation_energy_eV_per_atom": -0.374, "structure_is_from": "the Materials Project"}], "energy_above_that_mixture_meV_per_atom": 8}, "structure": {"cell": {"a": 13.062, "b": 19.716, "c": 3.235}, "sites": [["Zr", "2a", 0, 0, 0], ["Zr", "4g", 0.3058, 0, 0], ["Zr", "4i", 0, 0.1623, 0], ["Zr", "4i", 0, 0.3707, 0], ["Zr", "8p", 0.241, 0.1694, 0], ["Co", "8q", 0.153, 0.3982, 0.5], ["Zn", "2c", 0.5, 0, 0.5], ["Zn", "8q", 0.1031, 0.2646, 0.5], ["Zn", "8q", 0.146, 0.0689, 0.5]], "relaxed_in": "r²SCAN", "before_relaxation": {"source": "a calculated one from the Alexandria database", "space_group": "Cmmm", "cell": {"a": 13.159, "b": 19.755, "c": 3.263}, "sites": [["Zr", "2a", 0, 0, 0], ["Zr", "4g", 0.3055, 0, 0], ["Zr", "4i", 0, 0.1615, 0], ["Zr", "4i", 0, 0.3685, 0], ["Zr", "8p", 0.2427, 0.1701, 0], ["Co", "8q", 0.1519, 0.3989, 0.5], ["Zn", "2c", 0.5, 0, 0.5], ["Zn", "8q", 0.1035, 0.2627, 0.5], ["Zn", "8q", 0.1451, 0.07, 0.5]]}}, "notes_on_the_results": {"notes": ["The relaxed crystal is itself among the listed phases, one from Alexandria."]}, "run_times": {"relaxation_and_ground_state": ["The learned potential PET-OMat, first guess at the structure, which DFT may not use (24 atoms): 8 s on 4 vCPUs (AMD EPYC).", "r²SCAN single point (24 atoms, 24 k-points, spin-polarised): 49 s on 4 vCPUs (Intel Xeon).", "r²SCAN single point, 44 runs: from 13 s (24 atoms, 99 k-points, light settings) to 6.2 min (48 atoms, 54 k-points, spin-polarised, light settings) on 16 vCPUs, summing to 2.0 h.", "r²SCAN relaxation, 2 runs (24 atoms, spin-polarised): 95 s (108 k-points, 5 steps) and 5.5 min (288 k-points, 4 steps) on 16 vCPUs (Intel Xeon).", "r²SCAN single point with band energies (24 atoms, 288 k-points, bands at 121 k-points, spin-polarised): 3.4 min on 16 vCPUs (Intel Xeon).", "Together these used 35 vCPU-hours."]}}